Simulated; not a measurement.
{"formula": "LiLa2MoO6", "space_group": "P2_1/c", "property": "phonon spectrum", "method": {"name": "harmonic phonons by finite displacements in r²SCAN+U", "program": "The DFT code for the forces and phonopy 4.13 for the interpolation, with our own scripts for the force constants and sums", "known_error": "In our tests of r²SCAN on magnetic insulators, mostly with a U, the highest optical frequency at Γ, without any longitudinal shift, was typically 1% from the measured one and at worst 35% (17 crystals), and the entropy, which lacks the spins' part, up to 22% too low (4)."}, "notes": ["The force constants are from frozen waves at 8 distinct wavevectors, on a superlattice that is at least 11 Å across.", "The LO–TO splitting is from Born charges and ε∞ found by perturbation theory with PBEsol+U, on the crystal as relaxed in PBEsol+U, with a U of 4.38 eV on Mo, so the longitudinal modes and the highest frequency are less sure than the rest.", "The sums over the modes are given whether or not the crystal survives to each temperature, and leave out anharmonicity, thermal expansion and the spins' part.", "An instability between the calculated wavevectors could be missed, as could a weak one to a uniform strain.", "The Debye temperature is that of a Debye spectrum with the same mean frequency, and can lie far from the usual one, which rests on the sound waves.", "The dispersion's lines are in the reciprocal axes of the conventional cell, and run from Γ up to the wave that doubles the primitive cell. A point with * is interpolated, which is least sure for the lowest branches, and can make a real mode imaginary. At ζ = 0 the longitudinal modes have their shift for that direction.", "Wavevectors q are in the reciprocal axes of the conventional cell.", "The remaining notes are on the crystal's structure and ground state.", "The gap in r²SCAN+U may be too narrow, but a U on Mo or W can also open a gap in a crystal that is really a metal.", "r²SCAN+U can choose the wrong magnetic order, or give one to a crystal that really has none.", "A U can give moments to a compound with one d electron that really has none, as it does the metal SrVO₃, and VO₂, whose ions really pair."], "values": {"has_imaginary_modes": false, "highest_frequency_cm-1": 715, "optical_frequencies_at_gamma_cm-1": [76, 84, 94, 94, 99, 121, 134, 135, 150, 156, 158, 163, 174, 176, 177, 180, 192, 209, 227, 237, 241, 262, 264, 271, 277, 277, 285, 286, 299, 303, 314, 320, 330, 336, 341, 349, 359, 363, 387, 388, 397, 414, 426, 435, 436, 490, 517, 524, 529, 535, 537, 554, 565, 594, 607, 706, 715], "frequencies_at_zone_boundary_cm-1": {"q = (1/2, 1/2, 1/2)": [50, 50, 70, 70, 85, 85, 97, 97, 99, 99, 129, 129, 163, 163, 173, 173, 190, 190, 193, 193, 223, 223, 230, 230, 257, 257, 271, 271, 274, 274, 305, 305, 317, 317, 318, 318, 352, 352, 380, 380, 383, 383, 397, 397, 443, 443, 462, 462, 519, 519, 530, 530, 543, 543, 596, 596, 623, 623, 708, 708], "q = (0, 1/2, 1/2)": [53, 53, 73, 73, 78, 78, 94, 94, 104, 104, 135, 135, 161, 161, 172, 172, 189, 189, 189, 189, 210, 210, 247, 247, 260, 260, 285, 285, 292, 292, 314, 314, 323, 323, 340, 340, 352, 352, 376, 376, 380, 380, 396, 396, 443, 443, 475, 475, 484, 484, 514, 514, 532, 532, 551, 551, 657, 657, 712, 712], "q = (0, 0, 1/2)": [58, 58, 64, 64, 97, 97, 103, 103, 118, 118, 124, 124, 163, 163, 164, 164, 187, 187, 196, 196, 214, 214, 239, 239, 256, 256, 282, 282, 292, 292, 304, 304, 308, 308, 319, 319, 343, 343, 359, 359, 396, 396, 403, 403, 430, 430, 446, 446, 513, 513, 532, 532, 540, 540, 562, 562, 640, 640, 711, 711], "q = (1/2, 0, 0)": [60, 64, 75, 85, 92, 98, 99, 102, 102, 107, 110, 133, 158, 160, 167, 169, 171, 184, 192, 198, 199, 214, 239, 247, 255, 258, 267, 284, 285, 295, 300, 306, 314, 320, 323, 325, 356, 365, 365, 368, 375, 378, 378, 423, 433, 451, 483, 484, 485, 489, 511, 526, 528, 545, 567, 573, 638, 665, 707, 709], "q = (1/2, 1/2, 0)": [61, 61, 66, 66, 82, 82, 91, 91, 101, 101, 128, 128, 167, 167, 174, 174, 194, 194, 196, 196, 204, 204, 231, 231, 247, 247, 270, 270, 288, 288, 301, 301, 324, 324, 334, 334, 359, 359, 380, 380, 383, 383, 396, 396, 444, 444, 453, 453, 495, 495, 532, 532, 568, 568, 599, 599, 611, 611, 710, 710], "q = (0, 1/2, 0)": [63, 63, 72, 72, 88, 88, 92, 92, 108, 108, 122, 122, 163, 163, 178, 178, 182, 182, 193, 193, 216, 216, 242, 242, 260, 260, 277, 277, 282, 282, 307, 307, 327, 327, 347, 347, 361, 361, 370, 370, 377, 377, 399, 399, 434, 434, 466, 466, 498, 498, 520, 520, 544, 544, 554, 554, 653, 653, 712, 712], "q = (1/2, 0, 1/2)": [69, 69, 71, 71, 85, 85, 99, 99, 113, 113, 130, 130, 162, 162, 170, 170, 173, 173, 195, 195, 212, 212, 229, 229, 252, 252, 274, 274, 292, 292, 302, 302, 324, 324, 330, 330, 352, 352, 360, 360, 377, 377, 399, 399, 451, 451, 455, 455, 497, 497, 535, 535, 551, 551, 564, 564, 648, 648, 708, 708]}, "dispersion_cm-1": {"(ζ, 0, 0)": {"ζ = 0": [0, 0, 0, 76, 84, 94, 94, 99, 121, 134, 135, 150, 156, 163, 174, 176, 177, 180, 192, 199, 209, 227, 241, 246, 262, 264, 271, 277, 284, 286, 293, 303, 312, 319, 319, 330, 336, 341, 349, 361, 387, 388, 397, 414, 426, 435, 435, 486, 490, 517, 524, 529, 535, 549, 554, 594, 607, 656, 706, 715], "ζ = 1/4*": [47, 50, 69, 81, 82, 92, 98, 107, 118, 120, 120, 135, 157, 162, 170, 171, 175, 177, 186, 196, 207, 221, 239, 239, 256, 272, 274, 280, 287, 290, 299, 305, 306, 318, 321, 330, 343, 347, 362, 362, 381, 386, 394, 400, 437, 445, 452, 486, 491, 513, 513, 525, 538, 551, 555, 587, 619, 662, 706, 712], "ζ = 1/2": [60, 64, 75, 85, 92, 98, 99, 102, 102, 107, 110, 133, 158, 160, 167, 169, 171, 184, 192, 198, 199, 214, 239, 247, 255, 258, 267, 284, 285, 295, 300, 306, 314, 320, 323, 325, 356, 365, 365, 368, 375, 378, 378, 423, 433, 451, 483, 484, 485, 489, 511, 526, 528, 545, 567, 573, 638, 665, 707, 709]}, "(0, ζ, 0)": {"ζ = 0": [0, 0, 0, 76, 84, 94, 94, 99, 121, 134, 135, 150, 158, 163, 171, 174, 176, 177, 192, 204, 209, 233, 237, 241, 264, 271, 277, 277, 280, 285, 297, 299, 303, 314, 321, 336, 341, 347, 359, 363, 383, 387, 388, 414, 424, 435, 436, 475, 490, 517, 524, 535, 537, 540, 565, 587, 594, 676, 706, 715], "ζ = 1/4*": [39, 48, 50, 75, 85, 87, 96, 103, 112, 117, 130, 142, 157, 168, 169, 176, 179, 188, 191, 194, 209, 227, 233, 244, 265, 267, 273, 279, 284, 284, 287, 313, 318, 322, 332, 336, 349, 356, 365, 372, 376, 384, 402, 410, 417, 429, 457, 470, 499, 502, 514, 527, 542, 547, 558, 575, 618, 669, 708, 715], "ζ = 1/2": [63, 63, 72, 72, 88, 88, 92, 92, 108, 108, 122, 122, 163, 163, 178, 178, 182, 182, 193, 193, 216, 216, 242, 242, 260, 260, 277, 277, 282, 282, 307, 307, 327, 327, 347, 347, 361, 361, 370, 370, 377, 377, 399, 399, 434, 434, 466, 466, 498, 498, 520, 520, 544, 544, 554, 554, 653, 653, 712, 712]}, "(0, 0, ζ)": {"ζ = 0": [0, 0, 0, 76, 84, 94, 94, 99, 121, 134, 135, 155, 156, 163, 174, 176, 177, 180, 192, 193, 209, 227, 238, 241, 262, 264, 271, 277, 283, 286, 295, 300, 303, 319, 330, 331, 341, 349, 350, 362, 387, 388, 397, 414, 426, 429, 435, 468, 490, 517, 529, 535, 536, 552, 554, 594, 607, 639, 706, 715], "ζ = 1/4*": [32, 35, 54, 74, 84, 89, 100, 103, 118, 128, 129, 146, 157, 159, 170, 170, 181, 190, 191, 196, 209, 228, 232, 243, 258, 259, 275, 283, 285, 294, 295, 302, 304, 317, 322, 326, 341, 348, 354, 361, 392, 392, 397, 410, 429, 429, 435, 460, 497, 525, 527, 531, 535, 551, 554, 576, 626, 641, 707, 714], "ζ = 1/2": [58, 58, 64, 64, 97, 97, 103, 103, 118, 118, 124, 124, 163, 163, 164, 164, 187, 187, 196, 196, 214, 214, 239, 239, 256, 256, 282, 282, 292, 292, 304, 304, 308, 308, 319, 319, 343, 343, 359, 359, 396, 396, 403, 403, 430, 430, 446, 446, 513, 513, 532, 532, 540, 540, 562, 562, 640, 640, 711, 711]}}, "density_of_states": {"bin_width_cm-1": 40, "percent_of_modes": [0, 6, 10, 4, 13, 6, 7, 9, 8, 8, 3, 5, 4, 7, 2, 2, 2, 3]}, "mean_frequency_cm-1": 313, "mean_frequency_by_element_cm-1": {"Li": 320, "La": 124, "Mo": 254, "O": 384}, "debye_temperature_of_the_mean_frequency_K": 600, "widest_gap_cm-1": 29, "branch_groups": [{"branches": 58, "range_cm-1": [0, 676], "kinetic_energy_percent": {"O": 59, "La": 21, "Li": 10, "Mo": 10}}, {"branches": 2, "range_cm-1": [705, 715], "kinetic_energy_percent": {"O": 99}}], "zero_point_energy_meV_per_atom": 58.1, "vibrational_free_energy_meV_per_atom": {"50 K": 58, "100 K": 56, "200 K": 45, "298 K": 26, "600 K": -70, "1000 K": -254}, "vibrational_entropy_J_per_K_mol_atoms": {"50 K": 1.8, "100 K": 6.0, "200 K": 14.9, "298 K": 22.2, "600 K": 37.7, "1000 K": 50.0}, "isochoric_heat_capacity_J_per_K_mol_atoms": {"50 K": 3.7, "100 K": 9.0, "200 K": 16.5, "298 K": 20.1, "600 K": 23.5, "1000 K": 24.4}, "isochoric_specific_heat_at_298_K_J_per_g_K": 0.422, "mean_on_site_force_constant_N_per_m": {"Li": 45, "La": 176, "Mo": 502, "O": 164}, "rms_displacement_along_one_axis_at_298_K_Å": {"Li": 0.127, "La": 0.083, "Mo": 0.068, "O": 0.092}, "rms_displacement_along_one_axis_at_0_K_Å": {"Li": 0.091, "La": 0.035, "Mo": 0.032, "O": 0.059}, "rms_displacement_by_axis_at_298_K_Å": {"Li": {"a": 0.134, "b": 0.127, "c": 0.119}, "La": {"a": 0.084, "b": 0.086, "c": 0.081}, "Mo": {"a": 0.066, "b": 0.072, "c": 0.068}, "O": {"a": 0.091, "b": 0.093, "c": 0.092}}}, "structure": {"cell": {"a": 5.585, "b": 5.666, "c": 9.655, "beta": 124.3}, "sites": [["Li", "2a", 0, 0, 0], ["La", "4e", 0.2359, 0.0512, 0.7445], ["Mo", "2d", 0.5, 0, 0.5], ["O", "4e", 0.1636, 0.1939, 0.4541], ["O", "4e", 0.269, 0.7228, 0.4537], ["O", "4e", 0.3444, 0.0242, 0.2562]], "relaxed_in": "r²SCAN+U (U = 2.7 eV on Mo)", "starting_structure": "a measured one from the Crystallography Open Database"}, "ground_state": {"method": "r²SCAN+U", "program": "dft", "energy_above_hull_meV_per_atom": 0, "magnetic_order": "ferromagnetic"}, "notes_on_the_results": {"notes": ["The optical frequencies at Γ are without the shift of the longitudinal modes, which takes none above the highest.", "The zone's boundary is listed only where a wave doubles the cell. The softest mode there has 78% of its kinetic energy on La, 11% on Mo and 10% on O.", "The forces are those of its calculated ferromagnetic order at 0 K."]}, "run_times": {"this_property": ["r²SCAN+U single point, 146 runs (spin-polarised): from 34 s (20 atoms, 128 k-points) to 6.6 min (40 atoms, 4×4×4 k-mesh) on 16 vCPUs, summing to 6.4 h.", "PBEsol+U single point, 5 runs (20 atoms, spin-polarised): from 10 s (24 k-points, light settings) to 51 s (150 k-points) on 4 vCPUs, summing to 1.8 min.", "PBEsol+U search for the lowest filling of the orbitals, 2 runs (20 atoms, 12 k-points, spin-polarised, light settings): 11 s to 3.0 min each on 4 vCPUs (Intel Xeon 6975P-C).", "PBEsol+U relaxation (20 atoms, 36 k-points, spin-polarised, 8 steps): 32 s on 4 vCPUs (AMD EPYC 9R45).", "PBEsol+U single point with band energies, 4 runs (20 atoms, 150 k-points, spin-polarised): from 37 s (bands at 98 k-points) to 51 s (bands at 31 k-points) on 4 vCPUs, summing to 2.8 min.", "PBEsol+U DFPT permittivity and Born charges with their ground state (20 atoms, 96 k-points, 384-point k-mesh for the field's response in a reduced basis, spin-polarised): 2.8 min on one H100 GPU.", "phonopy, phonon spectrum and thermal properties from given force constants (20 atoms): 5 s on 4 vCPUs (AMD EPYC).", "phonopy, phonon density of states from given force constants (20 atoms): 3 s on 4 vCPUs (AMD EPYC).", "phonopy, phonon dispersion from given force constants (20 atoms): 2 s on 4 vCPUs (AMD EPYC).", "Together these used 103 vCPU-hours and 2.8 min of an H100."]}}